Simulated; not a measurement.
{"formula": "Y2Cu3AgAl4", "space_group": "P-4m2", "property": "Bader charges", "method": {"name": "r²SCAN, with Bader's analysis of the density", "program": "our DFT code", "known_error": "In our tests on over 100 crystals, our DFT code's and VASP's mean charges of an element differed by 0.01 e in the median, and by about 0.3 e at most, in perchlorates, where our DFT code's match a calculation with all the electrons."}, "notes": ["Sites are numbered by element in the order of the structure's list, and are given only where an element's atoms differ by 0.05 e or more.", "A Bader charge is not an oxidation state: in a salt it's usually smaller, and in an alloy it also counts how the atoms share the space.", "Our own script averages the atoms' charges, and gives any maximum of the density on a bond between two like atoms of a non-metal or metalloid to those atoms.", "Electrons between the atoms, as in an electride, count as an atom's unless the density has a maximum there."], "structure": {"cell": {"a": 4.151, "c": 10.274}, "sites": [["Y", "2g", 0, 0.5, 0.2561], ["Cu", "1a", 0, 0, 0], ["Cu", "2g", 0, 0.5, 0.6292], ["Ag", "1b", 0.5, 0.5, 0], ["Al", "1c", 0.5, 0.5, 0.5], ["Al", "1d", 0, 0, 0.5], ["Al", "2g", 0, 0.5, 0.8605]], "relaxed_in": "r²SCAN", "starting_structure": "a calculated one from the Alexandria database"}, "values": {"mean_charges_e": {"Y": 1.68, "Cu": -2.01, "Ag": -1.61, "Al": 1.07}, "charges_of_unlike_sites_e": {"Cu1": -1.12, "Cu2": -2.46, "Al1": 1.14, "Al2": 1.14, "Al3": 1.01}, "mean_basin_volumes_Å3": {"Y": 16.3, "Cu": 24.2, "Ag": 25.4, "Al": 11.6}}, "ground_state": {"method": "r²SCAN", "program": "our DFT code", "energy_above_hull_meV_per_atom": 50, "magnetic_order": "none"}, "run_times": {"this_property": ["Our DFT code, r²SCAN single point with Bader charges (10 atoms, 486 k-points): 72 s on 4 vCPUs (Intel Xeon)."]}}